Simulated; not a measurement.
{"formula": "YTh2B6C3", "space_group": "P6/mmm", "property": "plasma frequency and Fermi velocity", "method": {"name": "r²SCAN", "program": "The DFT code and BoltzTraP2 26.3.1", "known_error": "In our tests on 28 metals, its plasma frequencies missed the measured ones by 13% in the median and were mostly too high, most of all in the magnets Fe and FeSn, at 1.7 and 2.6 times the measured."}, "notes": ["BoltzTraP2 interpolated the bands from 792 irreducible k-points. The sums over the Fermi surface are at 300 K, without spin–orbit coupling. The plasma frequency is Drude's, unscreened. All electrons are taken to have one mean free path λ, which isn't calculated. Correlations that make electrons heavier are left out."], "values": {"plasma_frequency_eV": 4.48, "rms_fermi_velocity_1e5_m_per_s": 6.47, "resistivity_times_mean_free_path_1e-16_ohm_m2": 16.5, "lowest_plasma_frequency_eV": 4.46, "highest_plasma_frequency_eV": 4.51, "resistivity_times_mean_free_path_along_best_axis_1e-16_ohm_m2": 15.9, "resistivity_times_mean_free_path_along_worst_axis_1e-16_ohm_m2": 16.8}, "structure": {"cell": {"a": 6.678, "c": 3.697}, "sites": [["Y", "1a", 0, 0, 0], ["Th", "2c", "1/3", "2/3", 0], ["B", "6k", 0.2764, 0, 0.5], ["C", "3g", 0.5, 0, 0.5]], "relaxed_in": "r²SCAN", "starting_structure": "a calculated one, made by putting other elements into a structure from the Materials Project or the Crystallography Open Database and relaxing it with the learned potential PET-OMat"}, "ground_state": {"method": "r²SCAN", "program": "dft", "energy_above_hull_meV_per_atom": 0, "magnetic_order": "none"}, "notes_on_the_results": {"notes": ["The plasma frequency is 4.46 eV in the ab plane and 4.51 along c, with a root mean square of 4.48. On their own k-mesh, these sums have 0.22 states per eV and atom at the Fermi level.", "The resistivity times λ is 16.8 × 10⁻¹⁶ Ω m² in the ab plane and 15.9 along c, with a harmonic mean of 16.5."]}, "run_times": {"this_property": ["r²SCAN single point with band energies (12 atoms, 396 k-points, bands at 56 k-points): 11 s on 4 vCPUs (Intel Xeon).", "r²SCAN single point with band energies, 6 runs (12 atoms, 396 k-points): from 5 s (bands at 320 k-points) to 12 s (bands at 792 k-points) on 16 vCPUs, summing to 54 s.", "BoltzTraP2, band interpolation and Boltzmann transport, 4 runs (12 atoms, 3 bands): from 5 s (56 irreducible k-points) to 8 s (792 irreducible k-points) on 4 vCPUs (AMD EPYC), summing to 27 s.", "Together these used 17 vCPU-minutes."]}}